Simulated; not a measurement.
{"formula": "Hf2Pt2AlBi", "space_group": "I-42d", "property": "electric field gradients and quadrupole couplings", "method": {"name": "r²SCAN", "program": "dft", "known_error": "In our tests on 74 crystals, 83 quadrupole couplings of various elements lay typically 10% from the measured ones, and within 25% four times in five, though small ones can be far off."}, "notes": ["The gradients are for atoms at rest. Vzz is the tensor's principal value of largest size. A coupling is the size of eQVzz/h, for the isotope's tabulated quadrupole moment Q (Stone, IAEA, INDC(NDS)-0833, 2021, and for Bi arXiv:2503.19488). The gradients are calculated with harder PAW data than usual, which can change the gradients at elements other than Bi by about a tenth.", "Spin–orbit coupling is left out, which can move the gradients at and beside Hf, Pt and Bi. In our tests it moved some heavy elements' by next to nothing, and Bi's in Bi₂Se₃ by over half.", "The remaining notes are on the crystal's structure and ground state.", "In an intermetallic compound, boride, carbide or silicide of a transition metal, the gap in r²SCAN can be too wide as well as too narrow.", "With spin–orbit coupling a gap in r²SCAN is usually too narrow, so it needn't be nearer the real one than the gap without."], "caution": "Some of these results are doubtful; see the notes after them.", "values": {"sites": {"Hf": {"Vzz_1e21_V_per_m2": 11.5, "asymmetry": 0.98, "isotope": "177Hf", "quadrupole_coupling_size_MHz": 938, "highest_NQR_line_MHz": 180}, "Pt": {"Vzz_1e21_V_per_m2": null}, "Al": {"Vzz_1e21_V_per_m2": -0.22, "asymmetry": 0.0, "isotope": "27Al", "quadrupole_coupling_size_MHz": 0.767, "highest_NQR_line_MHz": 0.23}, "Bi": {"Vzz_1e21_V_per_m2": 2.52, "asymmetry": 0.0, "Vzz_axis": "along c", "isotope": "209Bi", "quadrupole_coupling_size_MHz": 25.7, "highest_NQR_line_MHz": 4.28}}}, "structure": {"cell": {"a": 6.335, "c": 12.632}, "sites": [["Hf", "8c", 0, 0, 0.245], ["Pt", "8d", 0.2301, 0.25, 0.125], ["Al", "4a", 0, 0, 0], ["Bi", "4b", 0, 0, 0.5]], "relaxed_in": "r²SCAN", "starting_structure": "a calculated one from the Open Quantum Materials Database"}, "ground_state": {"method": "r²SCAN", "program": "dft", "energy_above_hull_meV_per_atom": 0, "magnetic_order": "none"}, "notes_on_the_results": {"notes": ["In 10²¹ V/m², Vzz comes out as −30.2 (asymmetry 0.64) at Pt. That isn't given as a value, since it's what is left of large parts that cancel, on which our codes have disagreed.", "By Löwdin's projections, Bi's p orbital along the axis of Vzz holds 1.22 electrons, and the two across it 1.21 each on average. These counts move charge from anions to cations, so they compare only between sites with like neighbours, and to about 0.03 electron. In our tests an imbalance of under 0.2 electron followed the gradient poorly.", "Where the asymmetry is near 1, Vzz's sign and axis say little."]}, "run_times": {"this_property": ["r²SCAN single point with electric field gradients (12 atoms, 147 k-points, 800 eV cutoff): 63 s on 4 vCPUs (AMD EPYC).", "r²SCAN single point (12 atoms, 147 k-points): 33 s on 4 vCPUs (AMD EPYC).", "Together these used 6.4 vCPU-minutes."]}}